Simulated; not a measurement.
{"title": "P₂(g) → P₂*, on AlAs(001)-c(4×4)β", "sort": "adsorption of a growth species", "process": "epitaxy on AlAs from the vapour, or its doping, pretreatment or contamination", "equation": "P₂(g) → P₂*", "surface": "AlAs(001)-c(4×4)β: blocks of three As dimers on a whole layer of As. It is clean. In the equation, * marks a group on the surface.", "molecules": ["diphosphorus"], "series": [{"series": "adsorption of a growth species, as the crystal changes (reaction: P₂(g) → P₂*; face: (001)-c(4×4)β; cover: none)", "what_changes": "the crystal", "here": "AlAs"}, {"series": "adsorption of a growth species, as the reaction changes (crystal: AlAs; face: (001)-c(4×4)β; cover: none)", "what_changes": "the reaction", "here": "P₂(g) → P₂*"}, {"series": "adsorption of a growth species, as the face changes (reaction: P₂(g) → P₂*; crystal: AlAs; cover: none)", "what_changes": "the face", "here": "(001)-c(4×4)β"}], "method": {"slab": "The slab has 8 atomic layers, and was built at the bulk's r²SCAN+rVV10 lattice constants. Its lowest two layers are held, as is the underside's ending of H on three dangling bonds in four. The top's reconstruction and cover were chosen, and weren't tested against others. For this record DFT relaxed all but the 28 held atoms of the slab's 74 (Al₂₄As₃₈H₁₂), in a periodic cell of 11.33 by 11.33 Å at 90° (1.28 nm²) that is 25 Å high. Any DFT that went into making the slab beforehand, as for its lattice constants, was done in our DFT code, another plane-wave PAW code.", "dft": "Plane-wave PAW DFT in VASP 6.6.1, with a cutoff of 500 eV, a 2×2 mesh of k-points shifted from Γ by 0.5 and 0.5 of a step, Gaussian smearing of 0.02 eV and a dipole correction. Each gas is one molecule in a box, at the same cutoff. The PAW datasets are VASP's Al, As_d, H_GW and P_h, whose projectors are applied in real space on slabs. Structures were converged on r²SCAN+rVV10's own forces, to 0.03 eV/Å unless a doubt says otherwise, by our optimiser, in which a learned potential only chooses the next point. Each energy is then a single point from a fresh start, with its total moment held at a whole number. Where a closed shell on a slab had orbitals that polarise easily, or a narrow gap, a start with opposed moments was tried too, and a triplet if that won, if the gap was narrow or, in r²SCAN+rVV10, if one atom had filled and empty levels close together. A molecule with a small gap was tried at other total moments. Other methods began from r²SCAN+rVV10's moments, and on a slab kept an open shell's total. The lowest state is given, and that search can miss a lower one. The values in HSE06-D3(BJ), rev-vdW-DF2 and RPBE are such single points on r²SCAN+rVV10's structures, and not those methods' own minima or saddles. RPBE has no dispersion term, so can put a state that dispersion binds, as it does a large adsorbed molecule, far too high. Short launches in RPBE start each run, seed its spins, and print the charges of r²SCAN+rVV10's orbitals, which they then hold still. Their energies and forces, of which VASP can warn, aren't used.", "search": "Where a state's sites or forms were searched, that was done with the potential PET-MAD (PET-MAD-S 1.6, learned from r²SCAN without spin), with D3(BJ) added. DFT relaxed the lowest few, and its lowest is given, passing over any that were seen to have split or swapped atoms. A lower form may exist. Further starts, with the molecule across two opened dimers, were built by rule. The potential also began with the molecule inside the surface's bonds, and from the forms that like molecules took on like faces."}, "known_errors": ["This sort of step hasn't been checked against measurements. Where 17 of our saddles' energies from the gas were set against experiments, mostly for small molecules on silicon and metals, r²SCAN+rVV10 was off by 0.38 eV on average (70% of their mean size), and too low in 16. On the same structures the error was 0.30 eV (55%) in rev-vdW-DF2, 0.28 eV (51%) in RPBE. These checks, and any counts of repeated searches, are from calculations in our DFT code, another code. On our DFT code's structures for 81 cases, VASP's barriers and energies differed from that code's by a mean 0.016 eV in r²SCAN+rVV10 (1.4% of their mean size), by 0.009 eV or less in HSE06-D3(BJ) and RPBE (under 1%), and by 0.031 eV in rev-vdW-DF2 (3%). In the 38 quickest of 64 cases that were repeated whole, r²SCAN+rVV10's values differed by a median 0.013 eV (1%). But three of those searches ended with another path or site, and had values up to fourfold, or 1.5 eV, apart.", "In our DFT code, a finer k-mesh moved barriers and reaction energies by under 0.01 eV on average (under 1%), and by 0.17 eV at most.", "Energies are electronic ones, extrapolated to no smearing, with no zero-point, thermal or entropy terms and no spin–orbit coupling. They hold for this slab and coverage, and the slab's size wasn't varied for this case."], "doubts": ["Some of these results are doubtful; see the notes after them."], "values": [{"quantity": "adsorption energy", "definition": "The energy with the molecule in the lowest place that was found, less that of the surface and the molecule apart, so it's negative where it binds. No path from the gas was calculated.", "eV": {"r²SCAN+rVV10": -1.46, "HSE06-D3(BJ)": -1.8, "rev-vdW-DF2": -1.3, "RPBE": -0.59}, "agreement": "The slab's 3 methods with dispersion agree on the sign, and span 0.50 eV, or 34% of r²SCAN+rVV10's value. RPBE, without dispersion, has the same sign as r²SCAN+rVV10."}], "notes": ["HSE06-D3(BJ)'s exact exchange is on VASP's coarser grid (PRECFOCK = Fast). "], "states": {"about": "All of these are r²SCAN+rVV10's, unless a key names another method. An atom's number is its place in the cell, and a bonded neighbour is any atom within about 1.3 times the sum of the covalent radii, which at a saddle can be a mere contact. A slab's gap and edges are those of the whole thin slab at its k-points, surface states and underside included, so they aren't the material's own. Those points omit Γ, so they can overstate even the slab's gap, and serve only to compare states. Where a molecule has no bound empty level, its LUMO is a state of its box. The dipole is the whole cell's, and is positive where its positive end is on top. Bader's charges are left out where their basins were doubtful, and on a slab with covalent bonds between like atoms, where their signs can mislead. Hirshfeld's are on another scale, and are usually several times smaller. ", "each": [{"state": "the surface", "formula": "Al₂₄As₃₈H₁₂", "forms_relaxed_by_dft": 1, "gap_eV": {"r²SCAN+rVV10": 1.18, "HSE06-D3(BJ)": 1.64}, "band_edges_from_the_vacuum_eV": {"r²SCAN+rVV10": {"highest_filled": -5.33, "lowest_empty": -4.15}, "HSE06-D3(BJ)": {"highest_filled": -5.55, "lowest_empty": -3.92}}, "dipole_e_Å": -0.37}, {"state": "P₂ in the gas", "formula": "P₂", "bonded_neighbours_Å": {"P1": "P2 1.89", "P2": "P1 1.89"}, "hirshfeld_charges_e": {"P1": 0.0, "P2": 0.0}, "homo_lumo_gap_eV": {"r²SCAN+rVV10": 4.05, "HSE06-D3(BJ)": 4.72}}, {"state": "P₂ on the surface", "formula": "Al₂₄As₃₈P₂H₁₂", "forms_relaxed_by_dft": 10, "bonded_neighbours_Å": {"P75": "P76 2.26, As5 2.41, As1 2.41", "P76": "P75 2.26, As6 2.42, As4 2.42"}, "hirshfeld_charges_e": {"P75": -0.03, "P76": -0.04}, "gap_eV": {"r²SCAN+rVV10": 1.17, "HSE06-D3(BJ)": 1.64}, "band_edges_from_the_vacuum_eV": {"r²SCAN+rVV10": {"highest_filled": -5.45, "lowest_empty": -4.29}, "HSE06-D3(BJ)": {"highest_filled": -5.68, "lowest_empty": -4.04}}, "dipole_e_Å": -0.44, "positions_Å": "As1 6.00 -0.13 16.80; As4 5.54 -5.55 16.78; As5 3.05 -3.08 16.81; As6 8.48 -2.62 16.79; P75 4.95 -2.03 17.84; P76 6.55 -3.63 17.84"}]}, "notes_on_the_results": {"doubts": ["With the molecule on it, the slab's own As1–As5 and As4–As6 parted, so the adsorption energy includes that opening."]}, "run_times": ["relaxations with the learned potential PET-MAD and D3(BJ), 2 runs (76 atoms): 115 to 416 s each on 8 vCPUs (AMD EPYC, Intel Xeon).", "r²SCAN+rVV10 relaxation in VASP, with the learned potential PET-MAD choosing the steps, 11 runs (74 to 76 atoms): 582 to 2,924 s each on 32 vCPUs (AMD EPYC, Intel Xeon).", "r²SCAN+rVV10 single point in VASP, after a rough start in RPBE, 11 runs (74 to 76 atoms): 1,167 to 3,040 s each on 32 vCPUs (AMD EPYC, Intel Xeon).", "rev-vdW-DF2 single point in VASP, after a rough start in RPBE, 2 runs (74 to 76 atoms): 715 to 780 s each on 32 vCPUs (AMD EPYC, Intel Xeon).", "RPBE single point in VASP, after a rough start in RPBE, 2 runs (74 to 76 atoms): 534 to 552 s each on 32 vCPUs (AMD EPYC).", "HSE06-D3(BJ) single point in VASP, after a rough start in RPBE, 2 runs (74 to 76 atoms): 7,131 to 11,567 s each on 32 vCPUs (AMD EPYC, Intel Xeon).", "r²SCAN+rVV10 relaxation of a molecule in VASP, with the learned potential PET-MAD choosing the steps (2 atoms): 92 s on 8 vCPUs (AMD EPYC).", "r²SCAN+rVV10 single point of a molecule in VASP, after a rough start in RPBE (2 atoms): 86 s on 8 vCPUs (Intel Xeon).", "rev-vdW-DF2 single point of a molecule in VASP, after a rough start in RPBE (2 atoms): 79 s on 8 vCPUs (AMD EPYC).", "RPBE single point of a molecule in VASP, after a rough start in RPBE (2 atoms): 42 s on 8 vCPUs (AMD EPYC).", "HSE06-D3(BJ) single point of a molecule in VASP, after a rough start in RPBE (2 atoms): 26 s on 8 vCPUs (AMD EPYC)."]}